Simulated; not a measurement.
{"formula": "Ca3CeTh2P6", "space_group": "C2/m", "property": "refractive index and optical absorption", "method": {"name": "r²SCAN+rVV10 by independent particles, moved to HSE06's gap, without excitons, local fields, phonons or spin–orbit coupling", "program": "dft", "known_error": "In our tests on 54 crystals with direct gaps over 1.2 eV, it missed the refractive index measured below the gap by 3% on average, while Abbe numbers were about a quarter too high, and absorption near the edge was often only half the measured."}, "notes": ["r²SCAN+rVV10 misplaces the f levels of Ce, so the transitions from or to them are unreliable.", "The onsets share the error of HSE06's gap. In our three tests on gaps that end in an empty f level, HSE06 without spin–orbit coupling lay 0 to 1.1 eV above the measured optical gap.", "The remaining notes are on the crystal's structure and ground state.", "r²SCAN leaves the 4f electron of trivalent Ce at the Fermi level, which can make an insulator a metal. A partly filled 4f shell has several states in r²SCAN, and a calculation can end in one that is up to 0.1 eV per atom above the lowest."], "caution": "The crystal's structure or ground state is in some doubt; see the notes after the results.", "structure": {"cell": {"a": 7.218, "b": 12.501, "c": 7.106, "beta": 109.79}, "sites": [["Ca", "2a", 0, 0, 0], ["Ca", "4g", 0, 0.3333, 0], ["Ce", "2d", 0, 0.5, 0.5], ["Th", "4h", 0, 0.1666, 0.5], ["P", "4i", 0.2498, 0, 0.737], ["P", "8j", 0.244, 0.3353, 0.7378]], "relaxed_in": "r²SCAN+rVV10", "starting_structure": "a calculated one from the Alexandria database"}, "values": {"refractive_index_at_long_wavelengths": 3.45, "electronic_permittivity": 11.9, "refractive_index_at_589_nm": 3.12, "refractive_index_at_589_nm_by_polarisation": {"along b": 3.12, "nearly perpendicular to the bc plane": 3.16, "at 10° from c": 3.1}, "birefringence_at_long_wavelengths": 0.27, "birefringence_at_589_nm": 0.06, "abbe_number": null, "onset_of_direct_absorption_at_1_per_μm_eV": 1.41, "onset_above_band_gap_eV": 0.47, "onset_of_direct_absorption_at_10_per_μm_eV": 1.5, "direct_absorption_at_589_nm_per_μm": 33, "efficiency_of_an_ideal_solar_cell_0.5_μm_thick_by_direct_absorption_percent": 19.6}, "ground_state": {"method": "r²SCAN+rVV10", "program": "dft", "energy_above_hull_meV_per_atom": 1, "magnetic_order": "none"}, "notes_on_the_results": {"notes": ["Every transition is moved up by 0.38 eV, which makes the least direct gap 1.26 eV, as in HSE06. The band gap in HSE06 is 0.95 eV, and without phonons nothing is absorbed between the two.", "The transition across r²SCAN+rVV10's least direct gap, at Γ, is forbidden or nearly so: its Kane energy 2|p|²/m is under 0.01 eV. The first transition at that point whose mean Kane energy is 1 eV or more lies 1.62 eV higher.", "The polarisations' onsets lie close together: their spread, from where one reaches 1 per μm to where all do, is 0.02 eV.", "Up to 8 eV, the mean ε₂, smoothed by 0.1 eV, has peaks of 15 at 1.7 eV, 9.8 at 3.0 eV, 9.9 at 4.2 eV and 9.3 at 6.5 eV.", "Light of 589 nm lies above the direct gap, so the index there is the real part of a complex one, which we haven't tested and which can change fast with the wavelength. The mean index doesn't rise from 656 nm to 486, where it is 3.48 and 3.03, so it has no Abbe number.", "Sunlight (AM1.5G) offers 51.2 mA/cm² above the band gap of 0.95 eV, of which a film 500 nm thick on a mirror, with no reflection at its front, absorbs 33.0 by direct transitions. With only the radiative loss of a perfect absorber with that gap, a film's efficiency would be 19.6%. With so indirect a gap a real film also absorbs with a phonon's help, as silicon does, and could be far more efficient.", "The remaining notes are on the crystal's structure and ground state.", "At its size, the gap in r²SCAN+rVV10 is typically 20 to 40% too narrow, by our tests, and can be under half the real one.", "Its Ce comes out tetravalent, with no moment, which is doubtful in a compound without N, O, F or Cl: in our tests Ce was trivalent in all 30 such compounds that had a gap and a measured structure, though most of their formulas ask for that. So the real crystal, if it exists, may have moments on Ce, and then a narrower gap or none, whatever the method's usual error."]}, "run_times": {"this_property": ["HSE06 single point with band energies (12 atoms, 60 k-points, bands at 7 k-points): 5.2 min on 16 vCPUs (Intel Xeon).", "r²SCAN+rVV10 single point with independent-particle optics (12 atoms, 5×5×5 k-mesh, 155 bands, k·p interpolation between the k-points): 48 s on 16 vCPUs (Intel Xeon).", "r²SCAN+rVV10 single point with independent-particle optics (12 atoms, 5×5×5 k-mesh, 1 k-point for the optics, 70 empty bands): 41 s on 16 vCPUs (Intel Xeon).", "Together these used 1.8 vCPU-hours."]}}